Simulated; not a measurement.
{"formula": "Cu3Ga3Te4Se2", "space_group": "Cc", "property": "orbital make-up of the electronic states", "method": {"name": "r²SCAN+rVV10, with Löwdin's projections of the states", "program": "our DFT code", "known_error": "In our tests on 61 crystals, our DFT code and VASP agreed within 0.05 eV on a centre and 1 point on a share nine times in ten, but another choice of orbitals often changes a share by 10 to 60% of itself, and typically moves a centre by 0.1 eV, or by 0.3 for an early metal's d and 0.7 for a metal's p."}, "notes": ["Our DFT code projects the states on free atoms' orbitals, made orthogonal by Löwdin's method, and our own script averages over energy, so counts and shares are approximate.", "A shell's centre is the mean energy of the middle 80% of its filled states, over all its element's atoms, and its marks are the means around their 10% and 90% points. Its count includes its share of the bonds, so a formally empty shell has one too.", "Energies are from the valence-band top, and states are counted down to −12 eV, or −17 for Ga 4s, Ga 4p, Te 5s, Te 5p and Se 4p. A shell may have gaps between its marks, so its centre is a mean and needn't be a level. Weight in a distant band can pull a mark far out, and the centre too.", "The shares of the highest filled and the lowest empty state are means over any states that are degenerate with them. Those within 0.3 eV can differ, since a flatter band nearby can outweigh that state.", "The rest of the states lies in shells that aren't named, such as most elements' outer s, or in no orbital, as between the atoms. Most metals' empty p shells aren't projected on, so their neighbours' counts and shares take in part of that weight.", "These states are calculated without spin–orbit coupling, which would split Se 4p and Te 5p.", "The remaining notes are on the crystal's structure and ground state.", "r²SCAN+rVV10 puts Cu's and Ag's filled d levels too high, so such a compound's gap is typically 0.6 to 1.1 eV too narrow, and can close.", "With spin–orbit coupling a gap in r²SCAN+rVV10 is usually too narrow, so it needn't be nearer the real one than the gap without."], "caution": "The crystal's structure or ground state is in some doubt; see the notes after the results.", "structure": {"cell": {"a": 20.266, "b": 8.293, "c": 7.149, "beta": 90.26}, "sites": [["Cu", "4a", 0, 0.1137, 0], ["Cu", "4a", 0.1652, 0.3595, 0.1943], ["Cu", "4a", 0.3195, 0.1232, 0.3523], ["Ga", "4a", 0.1593, 0.1178, 0.674], ["Ga", "4a", 0.3293, 0.3744, 0.8457], ["Ga", "4a", 0.4973, 0.1343, 0.029], ["Te", "4a", 0.0397, 0.3639, 0.1823], ["Te", "4a", 0.2006, 0.3774, 0.852], ["Te", "4a", 0.3676, 0.1191, 0.0253], ["Te", "4a", 0.3738, 0.3661, 0.5049], ["Se", "4a", 0.038, 0.1164, 0.6791], ["Se", "4a", 0.2011, 0.1178, 0.3504]], "relaxed_in": "r²SCAN+rVV10", "starting_structure": "a calculated one from the Alexandria database"}, "values": {"filled_shells": {"Cu 3d": {"electrons_per_atom": 9.8, "centre_eV": -2.3, "lower_mark_eV": -3.7, "upper_mark_eV": -1.2}, "Ga 4s": {"electrons_per_atom": 1.1, "centre_eV": -7.61, "lower_mark_eV": -13.0, "upper_mark_eV": -3.7}, "Ga 4p": {"electrons_per_atom": 1.8, "centre_eV": null, "lower_mark_eV": null, "upper_mark_eV": -1.8}, "Te 5s": {"electrons_per_atom": 1.7, "centre_eV": -11.85, "lower_mark_eV": -12.7, "upper_mark_eV": -7.5}, "Te 5p": {"electrons_per_atom": 4.4, "centre_eV": -3.41, "lower_mark_eV": -6.2, "upper_mark_eV": -0.9}, "Se 4p": {"electrons_per_atom": 4.6, "centre_eV": -4.07, "lower_mark_eV": -6.6, "upper_mark_eV": -1.4}}, "shares_within_0.3_eV_of_the_valence_band_top_percent": {"Te 5p": 51, "Cu 3d": 31, "Se 4p": 10, "Ga 4p": 2, "Te 5s": 1, "the rest": 3}, "shares_within_0.3_eV_of_the_conduction_band_bottom_percent": {"Ga 4s": 30, "Te 5p": 17, "Se 4p": 12, "Te 5s": 8, "Cu 3d": 4, "Ga 4p": 3, "the rest": 25}, "shares_of_the_highest_filled_state_percent": {"Te 5p": 53, "Cu 3d": 30, "Se 4p": 12, "Ga 4p": 1, "Ga 4s": 1, "the rest": 3}, "shares_of_the_lowest_empty_state_percent": {"Ga 4s": 33, "Te 5s": 12, "Te 5p": 11, "Se 4p": 8, "Ga 4p": 2, "Cu 3d": 2, "the rest": 31}}, "ground_state": {"method": "r²SCAN+rVV10", "program": "our DFT code", "energy_above_hull_meV_per_atom": 17, "magnetic_order": "none"}, "notes_on_the_results": {"notes": ["Part of Ga 4p lies far down, among the s bands, which pull its lower mark down to −12.9 eV, and can pull its centre too, which comes out at −5.60 eV, so neither is given as a value.", "The remaining notes are on the crystal's structure and ground state.", "The ground state's band edges weren't searched for again with spin–orbit coupling, so its gap with that may be too wide."]}, "run_times": {"this_property": ["Our DFT code, r²SCAN+rVV10 single point with density of states (24 atoms, 4×4×4 k-mesh, 8×8×8 k-mesh for the density of states): 5.2 min on 16 vCPUs (AMD EPYC)."]}}